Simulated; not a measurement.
{"material": "amorphous Ge₃₂Se₆₃S₅", "family": "selector and phase-change alloys", "design": {"base": "Se", "second": "S", "second_percent": 5, "third": "Ge", "third_percent": 32, "fourth": null, "fourth_percent": 0}, "nominal_atomic_percent": {"Ge": 32.0, "S": 5.0, "Se": 63.0}, "method": "One cell of this glass, which learned potentials quenched from the melt and DFT then relaxed. One cell's values scatter about the glass's. The melts were cooled under a load, which was chosen to bring six trial glasses near their measured densities. So fast a quench leaves more disorder than a real glass has, and the composition may really crystallise or unmix. VASP then calculated the cells in r²SCAN+rVV10 at one k-point, without spin. A cell counts as relaxed if no force is over 0.15 eV/Å. A learned potential proposes how the ions follow a strain or a field, and directions in which it slides are pinned. That can leave one cell's modulus a fifth too high. The moduli are Voigt's averages, an upper bound. Neighbours are counted within 0.4 Å of the sum of their covalent radii but not across four-membered rings, and their means are over the atoms. The mean bond length averages each kind of bond's median. The formation energy is from the elements' crystals and molecules, whose runs had their own cutoff and k-meshes, with no correction. The electrons' responses are plain r²SCAN's. The spectrum is of independent electrons on a finer mesh, with the empty bands raised by HSE06's shift. Tauc's line is fitted where α is 100,000 to 400,000 per cm. The index is at 1550 nm, from that spectrum alone. The index leaves out the defects' absorption, below the Tauc gap or under 0.25 eV in r²SCAN. A nearly gapless cell's index can be a fifth from the others'.", "check_against_measurements": {"summary": "Against measurements on chalcogenide films and glasses, this method's mean error, and its root-mean-square error in a change, were: density 3% low and 4% (32 cases, and 1 with no value); Young's modulus 14% low and 20% (32 cases); index 7% high and 11% (18 cases); dielectric constant κ 4% high and 24% (8 cases, and 2 with no value); Tauc gap 22% low and 29% (27 cases). Over amorphous materials of all sorts, they were 1% high and 2% for 50 bond lengths, and 1% high and 13% for 53 coordination numbers. Between like materials the Tauc gap did no better than predicting no change. There were too few cases to judge dielectric constant κ. No formation energy or thermal conductivity was compared.", "properties": {"density": {"bar": "met", "least_change_taken_as_resolved": "10%"}, "Young's modulus": {"bar": "missed, with an error in a change of 20%, against a bar of 13% and 44% for predicting no change", "least_change_taken_as_resolved": "22%"}, "refractive index": {"bar": "missed, with an error in a change of 11%, against a bar of 3.5% and 22% for predicting no change", "least_change_taken_as_resolved": "13%"}, "mean bond length": {"bar": "missed, with an error in a change of 2.7% among films, against a bar of 2% and 22% for predicting no change", "least_change_taken_as_resolved": "4%"}, "mean coordination number": {"bar": "missed, with an error in a change of 13% (15% among films), against a bar of 10% and 69% for predicting no change", "least_change_taken_as_resolved": "17%"}}, "failed": {"Tauc gap, between like materials": "an error in a change of 29%, against a bar of 9% and 24% for predicting no change"}}, "atoms_in_the_cell": {"Ge": 32, "S": 5, "Se": 63}, "density_g_per_cm3": 3.959, "youngs_modulus_gpa": 12.313, "mean_coordination": 2.64, "mean_bond_length_angstrom": 2.366, "formation_energy_ev_per_atom": -0.212, "static_dielectric_constant": 7.776, "refractive_index": 2.352, "tauc_gap_ev": 1.148, "bulk_modulus_gpa": 10.697, "shear_modulus_gpa": 4.706, "electronic_dielectric_constant": 5.477, "hse06_gap_between_levels_at_gamma_ev": 2.018, "failures": [], "structure_from_the_learned_potential": {"cubic_cell_side_angstrom": 14.568, "positions_angstrom": {"Ge": [[13.2, 6.254, 12.077], [0.928, 4.344, 13.946], [7.749, 0.778, 11.167], [4.213, 2.783, 4.114], [12.194, 1.351, 7.383], [1.023, 4.349, 2.975], [12.327, 12.59, 5.442], [7.684, 14.159, 2.479], [4.723, 9.207, 9.351], [12.699, 2.576, 4.022], [0.712, 12.296, 6.096], [4.129, 5.82, 9.245], [3.68, 5.373, 1.191], [6.274, 6.859, 6.641], [1.124, 4.469, 10.538], [5.896, 14.372, 5.743], [5.243, 0.208, 9.312], [11.393, 0.351, 10.857], [2.501, 12.424, 13.523], [10.679, 1.41, 1.986], [0.342, 10.802, 1.033], [11.13, 7.82, 9.801], [7.229, 5.884, 0.312], [5.951, 11.93, 14.328], [9.523, 7.579, 2.588], [13.61, 13.204, 12.952], [7.372, 9.351, 0.262], [12.562, 4.639, 8.833], [3.474, 12.055, 7.284], [12.217, 9.547, 3.357], [8.368, 8.606, 8.76], [8.061, 2.273, 14.563]], "S": [[5.594, 12.363, 6.754], [2.903, 5.374, 13.664], [5.37, 6.823, 1.173], [7.838, 8.405, 6.592], [0.544, 3.06, 12.155]], "Se": [[7.314, 13.421, 9.975], [13.576, 5.711, 14.353], [6.027, 5.862, 4.549], [12.048, 8.312, 11.938], [9.076, 6.62, 9.845], [2.298, 12.13, 1.301], [1.509, 10.523, 12.374], [2.742, 6.591, 7.435], [6.843, 10.073, 9.829], [4.128, 7.526, 10.889], [13.026, 12.093, 0.428], [4.163, 0.382, 4.217], [13.367, 4.827, 3.584], [1.14, 2.815, 1.151], [2.466, 10.84, 5.507], [10.329, 2.575, 4.048], [0.735, 6.723, 11.072], [0.984, 9.056, 14.121], [10.816, 12.625, 10.694], [5.855, 12.75, 1.986], [13.247, 0.888, 9.456], [10.978, 3.441, 7.508], [9.708, 1.927, 10.465], [4.626, 13.172, 12.801], [11.361, 8.515, 1.403], [7.349, 1.93, 2.261], [10.373, 9.838, 8.806], [13.403, 11.188, 7.041], [6.77, 3.989, 13.512], [5.989, 2.203, 10.701], [2.062, 3.406, 4.879], [12.1, 8.158, 5.272], [11.877, 4.508, 11.105], [6.344, 5.396, 8.502], [10.845, 14.147, 6.522], [8.191, 11.339, 13.806], [3.189, 10.976, 9.408], [3.382, 3.843, 10.17], [5.047, 9.767, 0.043], [1.9, 13.78, 7.557], [12.254, 0.568, 13.062], [1.182, 14.22, 12.766], [8.152, 7.578, 13.497], [8.858, 5.405, 1.954], [9.828, 13.792, 1.565], [14.253, 13.338, 4.264], [10.345, 2.85, 0.113], [6.342, 1.401, 7.362], [12.647, 6.921, 8.23], [10.924, 11.492, 3.869], [5.884, 3.645, 5.589], [2.06, 6.432, 2.549], [13.055, 11.932, 11.004], [10.353, 6.699, 4.632], [7.794, 9.2, 2.633], [4.654, 3.292, 1.812], [7.823, 0.202, 13.467], [0.003, 9.706, 3.101], [13.0, 1.061, 2.198], [4.299, 8.289, 7.011], [0.243, 3.925, 8.417], [8.002, 13.858, 4.785], [13.971, 1.879, 5.927]]}}, "structure_relaxed_by_dft": {"cubic_cell_side_angstrom": 14.626, "positions_angstrom": {"Ge": [[13.28, 6.275, 12.139], [0.949, 4.378, 13.998], [7.81, 0.806, 11.222], [4.241, 2.789, 4.099], [12.261, 1.396, 7.416], [1.028, 4.387, 2.967], [12.345, 12.711, 5.474], [7.731, 14.263, 2.449], [4.725, 9.263, 9.346], [12.76, 2.609, 4.026], [0.685, 12.378, 6.135], [4.149, 5.846, 9.262], [3.698, 5.377, 1.194], [6.335, 6.831, 6.656], [1.143, 4.491, 10.591], [5.912, 14.444, 5.74], [5.286, 0.191, 9.381], [11.464, 0.333, 10.874], [2.498, 12.379, 13.541], [10.727, 1.448, 1.973], [0.306, 10.827, 1.047], [11.186, 7.822, 9.881], [7.266, 5.888, 0.333], [5.938, 11.978, 14.421], [9.544, 7.596, 2.621], [13.651, 13.176, 12.962], [7.354, 9.375, 0.342], [12.629, 4.65, 8.906], [3.477, 12.13, 7.312], [12.228, 9.626, 3.401], [8.416, 8.568, 8.786], [8.106, 2.301, 14.619]], "S": [[5.604, 12.443, 6.799], [2.927, 5.414, 13.713], [5.404, 6.813, 1.22], [7.977, 8.302, 6.598], [0.551, 3.075, 12.216]], "Se": [[7.347, 13.47, 10.079], [13.639, 5.727, 14.414], [6.083, 5.847, 4.553], [12.133, 8.334, 12.0], [9.136, 6.609, 9.931], [2.283, 12.145, 1.269], [1.474, 10.474, 12.434], [2.786, 6.651, 7.456], [6.875, 10.113, 9.718], [4.167, 7.576, 10.892], [13.052, 12.107, 0.405], [4.148, 0.397, 4.25], [13.424, 4.864, 3.558], [1.162, 2.85, 1.147], [2.433, 10.901, 5.556], [10.383, 2.621, 4.03], [0.758, 6.747, 11.137], [0.941, 9.055, 14.219], [10.855, 12.684, 10.667], [5.841, 12.945, 1.959], [13.323, 0.876, 9.476], [11.04, 3.483, 7.56], [9.774, 1.93, 10.51], [4.635, 13.1, 12.784], [11.319, 8.662, 1.437], [7.471, 1.995, 2.29], [10.409, 9.837, 8.889], [13.415, 11.295, 7.075], [6.819, 4.018, 13.559], [6.04, 2.219, 10.721], [2.09, 3.427, 4.856], [12.028, 8.261, 5.338], [11.947, 4.52, 11.181], [6.372, 5.396, 8.541], [10.868, 14.3, 6.522], [8.18, 11.351, 13.924], [3.213, 11.053, 9.448], [3.41, 3.883, 10.255], [5.026, 9.822, 0.221], [1.9, 13.859, 7.587], [12.307, 0.493, 13.096], [1.175, 14.169, 12.764], [8.125, 7.625, 13.585], [8.963, 5.414, 1.916], [9.891, 13.875, 1.581], [14.291, 13.439, 4.308], [10.4, 2.858, 0.069], [6.362, 1.374, 7.404], [12.69, 6.924, 8.285], [10.944, 11.574, 3.936], [5.943, 3.614, 5.564], [2.063, 6.47, 2.513], [13.079, 11.96, 10.981], [10.488, 6.645, 4.575], [7.747, 9.138, 2.713], [4.683, 3.299, 1.802], [7.797, 0.24, 13.522], [14.593, 9.759, 3.143], [13.052, 1.094, 2.203], [4.37, 8.326, 7.008], [0.254, 3.936, 8.478], [8.011, 13.935, 4.763], [14.034, 1.957, 5.959]]}}, "run_times": ["melt and quench on a learned NEP in LAMMPS, and an anneal on PET-MAD-S 1.6, 6 runs (100 atoms): 1,038 to 1,108 s each on 4 vCPUs (AMD EPYC).", "r²SCAN+rVV10 relaxation in VASP, 6 runs (100 atoms): 473 to 1,585 s each on 16 vCPUs (AMD EPYC).", "r²SCAN response to a field in VASP, 4 runs (100 atoms): 1,676 to 2,338 s each on 16 vCPUs (AMD EPYC).", "r²SCAN+rVV10 force constants in VASP, 4 runs (100 atoms): 725 to 832 s each on 16 vCPUs (AMD EPYC).", "r²SCAN+rVV10 elastic constants in VASP, 6 runs (100 atoms): 1,260 to 1,879 s each on 16 vCPUs (AMD EPYC).", "HSE06 levels in VASP, 4 runs (100 atoms): 149 to 215 s each on 16 vCPUs (AMD EPYC, Intel Xeon).", "r²SCAN optical spectrum in VASP, 4 runs (100 atoms): 502 to 807 s each on 16 vCPUs (AMD EPYC, Intel Xeon)."]}